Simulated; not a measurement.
{"formula": "ScTa5C5", "space_group": "C2/m", "property": "optical response and colour of a metal", "method": {"name": "r²SCAN", "program": "dft", "known_error": "In our tests on 21 metals, its reflectance near 633 nm missed the measured one by 4 percentage points in the median, but by 19 to 28 in copper, TiN and AuAl₂, and in an earlier test by 38 in VN."}, "notes": ["The spectrum is that of independent particles, without local fields or spin–orbit coupling. The free electrons' damping isn't calculated, but taken as 0.1 eV. The transitions between bands are smeared by 0.1 eV, and their lifetimes, which would smooth peaks and dips, are left out.", "A reflectance is a flat surface's at normal incidence, and the colour is that of its mirror reflection in daylight. They and ε are means over polarisations. The film is free-standing and has that mean ε, and the sunlight is AM1.5G. The sphere is far smaller than the wavelength, and a value for a range is a mean over photon energy.", "The lowest plasmon is taken as the first energy at which ε₁ rises through zero with an ε₂ under 2, or under 5 if that zero is sharp. The strongest peak of energy loss can lie far higher. Over 8 eV ε₁ often grazes zero, so the plasmon can be many eV wide, and another zero could have counted. Its energy hasn't been tested against measurement."], "values": {"unscreened_plasma_energy_of_free_electrons_eV": 3.57, "least_unscreened_plasma_energy_over_polarisations_eV": 3.29, "polarisation_of_plasmon_and_onset": "in the direction in which the crystal conducts best", "lowest_plasmon_eV": 22.89, "interband_onset_eV": null, "reflectance_percent": {"450 nm": 47, "550 nm": 48, "633 nm": 46, "650 nm": 46}, "permittivity_at_633_nm": {"ε1": 6.9, "ε2": 16}, "interband_ε2": {"0.5 eV": 49, "0.75 eV": 35, "1 eV": 27, "1.25 eV": 22, "1.5 eV": 21, "2 eV": 16, "3 eV": 14, "5 eV": 11}, "colour_CIELAB": {"L*": 74, "a*": -2, "b*": 1, "C*": 2}, "sunlight_absorbed_by_an_opaque_piece_percent": 48, "daylight_through_a_10_nm_film_percent": 25, "width_of_hyperbolic_range_eV": 0.0, "absorption_of_a_small_sphere_in_water_um2_per_um3": {"400 to 700 nm": 13, "700 to 1350 nm": 5.9}, "mean_interband_ε2_from_800_to_2500_nm": 29}, "structure": {"cell": {"a": 9.923, "b": 4.494, "c": 6.274, "beta": 108.54}, "sites": [["Sc", "2a", 0, 0, 0], ["Ta", "2c", 0, 0, 0.5], ["Ta", "4i", 0.3304, 0, 0.1608], ["Ta", "4i", 0.331, 0, 0.6696], ["C", "2b", 0, 0.5, 0], ["C", "4i", 0.1684, 0, 0.3389], ["C", "4i", 0.1718, 0, 0.8318]], "relaxed_in": "r²SCAN", "starting_structure": "a calculated one from the Alexandria database"}, "ground_state": {"method": "r²SCAN", "program": "dft", "energy_above_hull_meV_per_atom": 28, "magnetic_order": "none"}, "notes_on_the_results": {"notes": ["The free electrons' plasma energy is 3.57 eV (3.9 at 3° from c, 3.5 nearly perpendicular to the bc plane and 3.3 along b). The plasmon is given for light polarised in the direction in which the crystal conducts best. That polarisation's ε₁ first rises through zero at 1.23 eV, but with an ε₂ of 23 that is too damped to count as a plasmon. The lowest zero that is sharp, or has little loss, is the plasmon at 22.89 eV.", "For light polarised in the direction in which the crystal conducts best, the ε₂ of the transitions between bands is already over 1 at 0.3 eV, the lowest energy that is looked at, so no onset is given. A clear window, in which it stays under 1 just above the plasmon, is looked for only where the plasmon lies under 5 eV.", "At 633 nm, depending on the polarisation, the reflectance runs from 43 to 51%, a contrast of 8 points.", "The absorption of a small sphere of it in water has no strong, clear peak between 0.5 and 5 eV, but rises to 40 μm² per μm³ by 5 eV. The sphere's plasmon needs ε₁ near −3.5 and a small ε₂.", "From 5.67 eV to 6.33 eV, ε₁ is negative for one polarisation and positive for another, and that is the widest of several such stretches. But to count as hyperbolic it has to be larger in size than ε₂ in both, and no such range is 0.05 eV wide. Within that stretch it comes nearest at 5.93 eV, where ε is −0.65 + 9.3i nearly perpendicular to the bc plane and 0.68 + 9.6i along b."]}, "run_times": {"this_property": ["r²SCAN single point with independent-particle optics (11 atoms, 480 k-points, 240-point k-mesh for the optics, 123 bands, k·p interpolation between the k-points): 2.5 min on 4 vCPUs (Intel Xeon Platinum 8488C)."]}}